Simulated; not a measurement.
{"material": "amorphous Ga₀.₆Hf₀.₄O₁.₇ on GaN", "family": "amorphous insulators on GaN and silicon carbide", "design": {"channel": "GaN", "host": "Ga", "guest": "Hf", "share": 0.4, "nitrogen": 0}, "what": "one periodic stack of amorphous Ga₀.₆Hf₀.₄O₁.₇ and GaN(0001), with two interfaces", "formula": "Ga146Hf17H18N120O82", "method": "Quenched from the melt with the learned potential PET-MAD, and partly relaxed in r²SCAN with the channel's inner planes held. The barriers use this stack's line-up, HSE06 edges for the channel, and dielectric-dependent PBE0 edges for the vibrating glass. The channel is two mirrored halves, whose backs are capped with hydrogen and face each other across a gap.", "check_against_measurements": {"summary": "Barriers for holes were compared with 18 photoemission values from three groups, mostly of simple oxides on GaN. A change of insulator within one group's values was 0.63 eV off, against 1.03 eV for predicting no change, but among the metal oxides alone it was hardly better than predicting no change. Barriers for electrons failed the same check (1.6 eV off, no better than no change), and oxynitrides, the interface's own dipole and the other properties are unchecked.", "properties": {"barrier for holes": {"bar": "missed, with an error in a change of 0.63 eV, where 0.5 was allowed and predicting no change gives 1.03", "least_change_taken_as_resolved": "0.65 eV"}}, "failed": {"barrier for electrons": "an error in a change of 1.63 eV, against a bar of 0.50 and 1.60 for predicting no change"}}, "known_limit": "Against 12 measured cases on GaN and SiC, ten of this method's conduction edges were within about 0.8 eV, as often high as low. MgO's was about 3 eV too low, and that of an oxide of Al and Ti 1.5 eV too high. So a change in the barrier for electrons between insulators was no better than predicting none.", "caveats": ["By our own rule, a cell is partly crystallised if its cations' strongest Bragg peak is over half a perfect crystal's. Glassy ones have 0.15 to 0.4 of it, and some lie between.", "The hybrid's gaps of these glasses can miss those of real films by about 2 eV either way. Silica's is 9.9 eV against a measured 8.9 (Afanas'ev and Stesmans, 2000), and MgO's barriers on GaN are 2.3 eV for holes and 0.1 for electrons, against a measured 1.2 and 2.8 (Supardan and colleagues, 2019)."], "against_photoemission": "This very pair wasn't compared. In the check's Ga₂O₃ on GaN, the insulator's conduction edge over the channel's valence edge is 0.38 eV below one group's measured value, and the barrier for holes is within 0.1 eV of one group's measured value. This design may miss by another amount.", "quench_ps": 13.8, "partly_crystallised": false, "strongest_bragg_peak_of_the_cations": 0.242, "barriers_ev": {"electrons": 1.424, "holes": 0.751}, "r2scan_gap_at_one_k_point_ev": 2.357, "largest_force_left_ev_angstrom": 0.029, "structure_from_learned_potential": {"lattice_angstrom": [[9.567, 5.524, 0.0], [-9.567, 5.524, 0.0], [0.0, 0.0, 45.824]], "sites_fractional": [["Ga", 0.9932, 0.4932, 0.6113], ["Ga", 0.1648, 0.8302, 0.6124], ["Ga", 0.9946, 0.994, 0.6105], ["Ga", 0.1631, 0.3305, 0.6105], ["Ga", 0.3269, 0.6595, 0.6108], ["Ga", 0.3251, 0.1611, 0.6133], ["Ga", 0.4967, 0.4943, 0.6102], ["Ga", 0.661, 0.8303, 0.6123], ["Ga", 0.497, 0.9946, 0.6113], ["Ga", 0.6548, 0.3206, 0.6126], ["Ga", 0.8306, 0.6632, 0.6107], ["Ga", 0.8296, 0.1646, 0.6141], ["N", 0.1609, 0.66, 0.5978], ["N", 0.3311, 0.9981, 0.5989], ["N", 0.1607, 0.1616, 0.5978], ["N", 0.3298, 0.4955, 0.5971], ["N", 0.4945, 0.8263, 0.5977], ["N", 0.493, 0.3253, 0.5977], ["N", 0.6639, 0.6645, 0.5983], ["N", 0.8279, 0.9979, 0.5989], ["N", 0.6645, 0.1615, 0.598], ["N", 0.8233, 0.4913, 0.5989], ["N", 0.9978, 0.83, 0.5972], ["N", 0.9946, 0.3282, 0.5983], ["Ga", 0.166, 0.666, 0.5555], ["Ga", 0.3331, 0.0002, 0.556], ["Ga", 0.1666, 0.166, 0.5554], ["Ga", 0.333, 0.4997, 0.555], ["Ga", 0.4996, 0.8325, 0.5554], ["Ga", 0.4991, 0.3317, 0.5555], ["Ga", 0.6665, 0.6668, 0.5555], ["Ga", 0.8325, 0.0004, 0.5559], ["Ga", 0.667, 0.1663, 0.5557], ["Ga", 0.8316, 0.4985, 0.5558], ["Ga", 0.0003, 0.8332, 0.5552], ["Ga", 0.9988, 0.3323, 0.5556], ["N", 0.0, 0.5, 0.5417], ["N", 0.1667, 0.8333, 0.5417], ["N", 0.0, 0.0, 0.5417], ["N", 0.1667, 0.3333, 0.5417], ["N", 0.3333, 0.6667, 0.5417], ["N", 0.3333, 0.1667, 0.5417], ["N", 0.5, 0.5, 0.5417], ["N", 0.6667, 0.8333, 0.5417], ["N", 0.5, 0.0, 0.5417], ["N", 0.6667, 0.3333, 0.5417], ["N", 0.8333, 0.6667, 0.5417], ["N", 0.8333, 0.1667, 0.5417], ["Ga", 0.0, 0.5, 0.4989], ["Ga", 0.1667, 0.8333, 0.4989], ["Ga", 0.0, 0.0, 0.4989], ["Ga", 0.1667, 0.3333, 0.4989], ["Ga", 0.3333, 0.6667, 0.4989], ["Ga", 0.3333, 0.1667, 0.4989], ["Ga", 0.5, 0.5, 0.4989], ["Ga", 0.6667, 0.8333, 0.4989], ["Ga", 0.5, 0.0, 0.4989], ["Ga", 0.6667, 0.3333, 0.4989], ["Ga", 0.8333, 0.6667, 0.4989], ["Ga", 0.8333, 0.1667, 0.4989], ["N", 0.1667, 0.6667, 0.485], ["N", 0.3333, 1.0, 0.485], ["N", 0.1667, 0.1667, 0.485], ["N", 0.3333, 0.5, 0.485], ["N", 0.5, 0.8333, 0.485], ["N", 0.5, 0.3333, 0.485], ["N", 0.6667, 0.6667, 0.485], ["N", 0.8333, 1.0, 0.485], ["N", 0.6667, 0.1667, 0.485], ["N", 0.8333, 0.5, 0.485], ["N", 0.0, 0.8333, 0.485], ["N", 1.0, 0.3333, 0.485], ["Ga", 0.1667, 0.6667, 0.4423], ["Ga", 0.3333, 1.0, 0.4423], ["Ga", 0.1667, 0.1667, 0.4423], ["Ga", 0.3333, 0.5, 0.4423], ["Ga", 0.5, 0.8333, 0.4423], ["Ga", 0.5, 0.3333, 0.4423], ["Ga", 0.6667, 0.6667, 0.4423], ["Ga", 0.8333, 1.0, 0.4423], ["Ga", 0.6667, 0.1667, 0.4423], ["Ga", 0.8333, 0.5, 0.4423], ["Ga", 0.0, 0.8333, 0.4423], ["Ga", 1.0, 0.3333, 0.4423], ["N", 0.0, 0.5, 0.4283], ["N", 0.1667, 0.8333, 0.4283], ["N", 0.0, 0.0, 0.4283], ["N", 0.1667, 0.3333, 0.4283], ["N", 0.3333, 0.6667, 0.4283], ["N", 0.3333, 0.1667, 0.4283], ["N", 0.5, 0.5, 0.4283], ["N", 0.6667, 0.8333, 0.4283], ["N", 0.5, 0.0, 0.4283], ["N", 0.6667, 0.3333, 0.4283], ["N", 0.8333, 0.6667, 0.4283], ["N", 0.8333, 0.1667, 0.4283], ["Ga", 0.0, 0.5, 0.3856], ["Ga", 0.1667, 0.8333, 0.3856], ["Ga", 0.0, 0.0, 0.3856], ["Ga", 0.1667, 0.3333, 0.3856], ["Ga", 0.3333, 0.6667, 0.3856], ["Ga", 0.3333, 0.1667, 0.3856], ["Ga", 0.5, 0.5, 0.3856], ["Ga", 0.6667, 0.8333, 0.3856], ["Ga", 0.5, 0.0, 0.3856], ["Ga", 0.6667, 0.3333, 0.3856], ["Ga", 0.8333, 0.6667, 0.3856], ["Ga", 0.8333, 0.1667, 0.3856], ["N", 0.1667, 0.6667, 0.3716], ["N", 0.3333, 1.0, 0.3716], ["N", 0.1667, 0.1667, 0.3716], ["N", 0.3333, 0.5, 0.3716], ["N", 0.5, 0.8333, 0.3716], ["N", 0.5, 0.3333, 0.3716], ["N", 0.6667, 0.6667, 0.3716], ["N", 0.8333, 1.0, 0.3716], ["N", 0.6667, 0.1667, 0.3716], ["N", 0.8333, 0.5, 0.3716], ["N", 0.0, 0.8333, 0.3716], ["N", 1.0, 0.3333, 0.3716], ["H", 0.3333, 1.0, 0.3494], ["H", 0.1667, 0.1667, 0.3494], ["H", 0.3333, 0.5, 0.3494], ["H", 0.5, 0.8333, 0.3494], ["H", 0.6667, 0.6667, 0.3494], ["H", 0.6667, 0.1667, 0.3494], ["H", 0.8333, 0.5, 0.3494], ["H", 0.0, 0.8333, 0.3494], ["H", 1.0, 0.3333, 0.3494], ["Ga", 0.0011, 0.4965, 0.0007], ["Ga", 0.1704, 0.8321, 0.9988], ["Ga", 0.0041, 0.9983, 0.0018], ["Ga", 0.1688, 0.3287, 0.9985], ["Ga", 0.3333, 0.6617, 0.9981], ["Ga", 0.3324, 0.1651, 0.0009], ["Ga", 0.5039, 0.4973, 0.9991], ["Ga", 0.6669, 0.8283, 0.9984], ["Ga", 0.4977, 0.9902, 0.0004], ["Ga", 0.6639, 0.3263, 0.9999], ["Ga", 0.8325, 0.6628, 0.0012], ["Ga", 0.8349, 0.1619, 0.006], ["N", 0.1678, 0.6644, 0.0139], ["N", 0.3342, 0.9981, 0.0135], ["N", 0.1667, 0.1657, 0.0148], ["N", 0.3335, 0.4954, 0.0128], ["N", 0.5002, 0.8257, 0.0137], ["N", 0.5007, 0.3286, 0.0148], ["N", 0.6681, 0.6647, 0.0144], ["N", 0.8347, 0.9963, 0.0146], ["N", 0.6668, 0.1605, 0.0138], ["N", 0.831, 0.4933, 0.0135], ["N", 0.0035, 0.8305, 0.0144], ["N", 0.002, 0.3299, 0.0136], ["Ga", 0.1679, 0.6674, 0.0562], ["Ga", 0.3329, 0.9996, 0.0564], ["Ga", 0.1671, 0.1672, 0.057], ["Ga", 0.3339, 0.4999, 0.0557], ["Ga", 0.4999, 0.8314, 0.0562], ["Ga", 0.5, 0.3333, 0.0567], ["Ga", 0.6665, 0.6663, 0.0565], ["Ga", 0.833, 0.9977, 0.0574], ["Ga", 0.6653, 0.166, 0.0572], ["Ga", 0.8327, 0.4992, 0.0565], ["Ga", 0.0011, 0.8327, 0.0567], ["Ga", 0.002, 0.3343, 0.0572], ["N", 0.0, 0.5, 0.0706], ["N", 0.1667, 0.8333, 0.0706], ["N", 0.0, 0.0, 0.0706], ["N", 0.1667, 0.3333, 0.0706], ["N", 0.3333, 0.6667, 0.0706], ["N", 0.3333, 0.1667, 0.0706], ["N", 0.5, 0.5, 0.0706], ["N", 0.6667, 0.8333, 0.0706], ["N", 0.5, 0.0, 0.0706], ["N", 0.6667, 0.3333, 0.0706], ["N", 0.8333, 0.6667, 0.0706], ["N", 0.8333, 0.1667, 0.0706], ["Ga", 0.0, 0.5, 0.1134], ["Ga", 0.1667, 0.8333, 0.1134], ["Ga", 0.0, 0.0, 0.1134], ["Ga", 0.1667, 0.3333, 0.1134], ["Ga", 0.3333, 0.6667, 0.1134], ["Ga", 0.3333, 0.1667, 0.1134], ["Ga", 0.5, 0.5, 0.1134], ["Ga", 0.6667, 0.8333, 0.1134], ["Ga", 0.5, 0.0, 0.1134], ["Ga", 0.6667, 0.3333, 0.1134], ["Ga", 0.8333, 0.6667, 0.1134], ["Ga", 0.8333, 0.1667, 0.1134], ["N", 0.1667, 0.6667, 0.1273], ["N", 0.3333, 1.0, 0.1273], ["N", 0.1667, 0.1667, 0.1273], ["N", 0.3333, 0.5, 0.1273], ["N", 0.5, 0.8333, 0.1273], ["N", 0.5, 0.3333, 0.1273], ["N", 0.6667, 0.6667, 0.1273], ["N", 0.8333, 1.0, 0.1273], ["N", 0.6667, 0.1667, 0.1273], ["N", 0.8333, 0.5, 0.1273], ["N", 0.0, 0.8333, 0.1273], ["N", 1.0, 0.3333, 0.1273], ["Ga", 0.1667, 0.6667, 0.17], ["Ga", 0.3333, 1.0, 0.17], ["Ga", 0.1667, 0.1667, 0.17], ["Ga", 0.3333, 0.5, 0.17], ["Ga", 0.5, 0.8333, 0.17], ["Ga", 0.5, 0.3333, 0.17], ["Ga", 0.6667, 0.6667, 0.17], ["Ga", 0.8333, 1.0, 0.17], ["Ga", 0.6667, 0.1667, 0.17], ["Ga", 0.8333, 0.5, 0.17], ["Ga", 0.0, 0.8333, 0.17], ["Ga", 1.0, 0.3333, 0.17], ["N", 0.0, 0.5, 0.184], ["N", 0.1667, 0.8333, 0.184], ["N", 0.0, 0.0, 0.184], ["N", 0.1667, 0.3333, 0.184], ["N", 0.3333, 0.6667, 0.184], ["N", 0.3333, 0.1667, 0.184], ["N", 0.5, 0.5, 0.184], ["N", 0.6667, 0.8333, 0.184], ["N", 0.5, 0.0, 0.184], ["N", 0.6667, 0.3333, 0.184], ["N", 0.8333, 0.6667, 0.184], ["N", 0.8333, 0.1667, 0.184], ["Ga", 0.0, 0.5, 0.2267], ["Ga", 0.1667, 0.8333, 0.2267], ["Ga", 0.0, 0.0, 0.2267], ["Ga", 0.1667, 0.3333, 0.2267], ["Ga", 0.3333, 0.6667, 0.2267], ["Ga", 0.3333, 0.1667, 0.2267], ["Ga", 0.5, 0.5, 0.2267], ["Ga", 0.6667, 0.8333, 0.2267], ["Ga", 0.5, 0.0, 0.2267], ["Ga", 0.6667, 0.3333, 0.2267], ["Ga", 0.8333, 0.6667, 0.2267], ["Ga", 0.8333, 0.1667, 0.2267], ["N", 0.1667, 0.6667, 0.2407], ["N", 0.3333, 1.0, 0.2407], ["N", 0.1667, 0.1667, 0.2407], ["N", 0.3333, 0.5, 0.2407], ["N", 0.5, 0.8333, 0.2407], ["N", 0.5, 0.3333, 0.2407], ["N", 0.6667, 0.6667, 0.2407], ["N", 0.8333, 1.0, 0.2407], ["N", 0.6667, 0.1667, 0.2407], ["N", 0.8333, 0.5, 0.2407], ["N", 0.0, 0.8333, 0.2407], ["N", 1.0, 0.3333, 0.2407], ["H", 0.3333, 1.0, 0.2629], ["H", 0.1667, 0.1667, 0.2629], ["H", 0.3333, 0.5, 0.2629], ["H", 0.5, 0.8333, 0.2629], ["H", 0.6667, 0.6667, 0.2629], ["H", 0.6667, 0.1667, 0.2629], ["H", 0.8333, 0.5, 0.2629], ["H", 0.0, 0.8333, 0.2629], ["H", 1.0, 0.3333, 0.2629], ["Hf", 0.4786, 0.3133, 0.6783], ["O", 0.6015, 0.683, 0.7542], ["O", 0.0571, 0.957, 0.8006], ["O", 0.5787, 0.2098, 0.7642], ["Hf", 0.4826, 0.8101, 0.6783], ["O", 0.3734, 0.1725, 0.7983], ["O", 0.4803, 0.8511, 0.8476], ["O", 0.0031, 0.4956, 0.9606], ["O", 0.7011, 0.8437, 0.9598], ["O", 0.018, 0.1243, 0.9069], ["Hf", 0.0122, 0.6534, 0.9402], ["Ga", 0.1578, 0.6039, 0.7212], ["O", 0.8676, 0.6887, 0.9612], ["O", 0.2036, 0.0074, 0.8557], ["Ga", 0.6274, 0.1327, 0.9392], ["O", 0.7264, 0.9457, 0.8041], ["Ga", 0.1355, 0.1637, 0.6682], ["O", 0.1927, 0.1996, 0.7506], ["Ga", 0.0186, 0.0399, 0.7388], ["O", 0.4976, 0.9746, 0.9608], ["O", 0.1628, 0.8138, 0.6513], ["O", 0.5237, 0.1175, 0.8441], ["O", 0.9129, 0.8261, 0.9107], ["Ga", 0.4242, 0.927, 0.7325], ["O", 0.0548, 0.151, 0.704], ["Ga", 0.1533, 0.1511, 0.9394], ["O", 0.9156, 0.5898, 0.9011], ["O", 0.263, 0.5173, 0.7393], ["O", 0.1693, 0.6488, 0.9146], ["O", 0.4955, 0.2993, 0.9069], ["Ga", 0.3446, 0.4924, 0.6687], ["O", 0.3203, 0.7668, 0.7071], ["Ga", 0.6268, 0.6186, 0.7158], ["O", 0.4663, 0.1989, 0.7128], ["Hf", 0.0462, 0.9836, 0.883], ["Ga", 0.5706, 0.2259, 0.8069], ["O", 0.5018, 0.8473, 0.7568], ["O", 0.0846, 0.424, 0.7023], ["O", 0.0441, 0.3946, 0.8991], ["Ga", 0.4137, 0.6487, 0.7593], ["O", 0.2037, 0.3139, 0.8224], ["O", 0.6379, 0.4702, 0.7004], ["O", 0.8764, 0.4052, 0.7531], ["Ga", 0.7967, 0.6579, 0.8889], ["O", 0.5096, 0.4069, 0.7549], ["O", 0.0404, 0.8845, 0.7434], ["Hf", 0.4742, 0.4371, 0.881], ["O", 0.2182, 0.0782, 0.909], ["O", 0.7761, 0.5813, 0.7471], ["O", 0.9726, 0.4946, 0.6518], ["Ga", 0.686, 0.8947, 0.765], ["O", 0.9747, 0.6536, 0.7987], ["Ga", 0.0075, 0.6696, 0.6654], ["O", 0.6756, 0.5064, 0.8628], ["O", 0.8339, 0.183, 0.8615], ["Hf", 0.8642, 0.8918, 0.8237], ["O", 0.3768, 0.2655, 0.8559], ["Hf", 0.3833, 0.1958, 0.7539], ["Hf", 0.5492, 0.7466, 0.8757], ["Ga", 0.0016, 0.5186, 0.7794], ["O", 0.7309, 0.8973, 0.8583], ["O", 0.6275, 0.6438, 0.8985], ["O", 0.2604, 0.8544, 0.8136], ["O", 0.8454, 0.0021, 0.7471], ["Hf", 0.2099, 0.4873, 0.9307], ["O", 0.139, 0.6697, 0.7576], ["Ga", 0.8512, 0.8441, 0.9466], ["O", 0.9018, 0.7717, 0.8544], ["O", 0.745, 0.6939, 0.8055], ["O", 0.6678, 0.4254, 0.8044], ["O", 0.0137, 0.0014, 0.9615], ["Ga", 0.9094, 0.206, 0.9001], ["O", 0.3125, 0.9747, 0.7525], ["Ga", 0.1847, 0.334, 0.7233], ["O", 0.296, 0.1647, 0.6538], ["Hf", 0.3889, 0.1086, 0.881], ["O", 0.5662, 0.9929, 0.7039], ["O", 0.7347, 0.2016, 0.8101], ["O", 0.4818, 0.4698, 0.6498], ["Hf", 0.355, 0.8485, 0.9268], ["O", 0.1825, 0.823, 0.9575], ["O", 0.0077, 0.062, 0.8464], ["Ga", 0.8933, 0.3186, 0.8311], ["O", 0.5334, 0.4906, 0.9607], ["Ga", 0.9216, 0.7201, 0.7265], ["O", 0.1905, 0.6198, 0.8541], ["O", 0.0466, 0.4239, 0.8069], ["Ga", 0.8294, 0.8328, 0.6668], ["O", 0.0068, 0.6419, 0.7048], ["O", 0.2897, 0.8836, 0.8859], ["O", 0.4681, 0.782, 0.9089], ["Ga", 0.4931, 0.325, 0.9461], ["O", 0.8225, 0.189, 0.6548], ["O", 0.8548, 0.6887, 0.651], ["Hf", 0.6993, 0.3632, 0.7353], ["O", 0.4962, 0.0572, 0.9105], ["O", 0.3319, 0.446, 0.908], ["Ga", 0.6435, 0.1377, 0.674], ["Ga", 0.2962, 0.8155, 0.8496], ["O", 0.3424, 0.6472, 0.6515], ["O", 0.9858, 0.9956, 0.6517], ["Ga", 0.6451, 0.5539, 0.7775], ["Hf", 0.6599, 0.0302, 0.8382], ["O", 0.8075, 0.7715, 0.7046], ["O", 0.7974, 0.1639, 0.9315], ["O", 0.6285, 0.2818, 0.9601], ["O", 0.7603, 0.29, 0.6996], ["O", 0.153, 0.3144, 0.9574], ["Hf", 0.2534, 0.5062, 0.8275], ["O", 0.1664, 0.3344, 0.651], ["O", 0.4269, 0.5641, 0.8543], ["O", 0.4964, 0.6491, 0.6965], ["O", 0.6707, 0.8325, 0.6535], ["O", 0.5202, 0.9766, 0.6504], ["Ga", 0.0397, 0.5435, 0.8807], ["Hf", 0.8147, 0.5747, 0.83], ["Hf", 0.1434, 0.8418, 0.7819], ["O", 0.3238, 0.3578, 0.6964], ["O", 0.3197, 0.6516, 0.9582], ["O", 0.3205, 0.1877, 0.9611], ["Hf", 0.2135, 0.1435, 0.8251], ["Ga", 0.9279, 0.3496, 0.6791], ["O", 0.5952, 0.2615, 0.6515], ["O", 0.9029, 0.4701, 0.8498], ["O", 0.3715, 0.6129, 0.7968]]}, "structure_after_r2scan": {"lattice_angstrom": [[9.567, 5.524, 0.0], [-9.567, 5.524, 0.0], [0.0, 0.0, 45.824]], "sites_fractional": [["Ga", 0.9956, 0.4981, 0.6117], ["Ga", 0.1671, 0.8348, 0.6124], ["Ga", 0.9974, 0.9989, 0.6109], ["Ga", 0.1657, 0.3355, 0.6108], ["Ga", 0.3295, 0.6647, 0.6111], ["Ga", 0.3276, 0.1659, 0.6138], ["Ga", 0.4988, 0.499, 0.6103], ["Ga", 0.6633, 0.8349, 0.6125], ["Ga", 0.4997, 0.9993, 0.6114], ["Ga", 0.6573, 0.3253, 0.6128], ["Ga", 0.8326, 0.6678, 0.611], ["Ga", 0.8319, 0.1694, 0.6142], ["N", 0.1632, 0.6643, 0.598], ["N", 0.3336, 0.0028, 0.599], ["N", 0.1633, 0.1662, 0.5981], ["N", 0.3321, 0.5004, 0.5972], ["N", 0.4968, 0.8307, 0.5978], ["N", 0.495, 0.3296, 0.598], ["N", 0.6661, 0.6689, 0.5983], ["N", 0.8305, 0.0025, 0.599], ["N", 0.6669, 0.1661, 0.5981], ["N", 0.8256, 0.4959, 0.599], ["N", 0.9999, 0.8345, 0.5973], ["N", 0.9969, 0.3329, 0.5985], ["Ga", 0.1663, 0.6665, 0.5556], ["Ga", 0.3334, 0.0008, 0.5562], ["Ga", 0.1667, 0.1665, 0.5556], ["Ga", 0.3331, 0.5002, 0.5551], ["Ga", 0.4998, 0.833, 0.5555], ["Ga", 0.4992, 0.3321, 0.5557], ["Ga", 0.6668, 0.6674, 0.5556], ["Ga", 0.8328, 0.0009, 0.5561], ["Ga", 0.6673, 0.1668, 0.5558], ["Ga", 0.8318, 0.499, 0.5559], ["Ga", 0.0005, 0.8337, 0.5553], ["Ga", 0.9991, 0.3328, 0.5558], ["N", 0.0, 0.5, 0.5417], ["N", 0.1667, 0.8333, 0.5417], ["N", 0.0, 0.0, 0.5417], ["N", 0.1667, 0.3333, 0.5417], ["N", 0.3333, 0.6667, 0.5417], ["N", 0.3333, 0.1667, 0.5417], ["N", 0.5, 0.5, 0.5417], ["N", 0.6667, 0.8333, 0.5417], ["N", 0.5, 0.0, 0.5417], ["N", 0.6667, 0.3333, 0.5417], ["N", 0.8333, 0.6667, 0.5417], ["N", 0.8333, 0.1667, 0.5417], ["Ga", 0.0, 0.5, 0.4989], ["Ga", 0.1667, 0.8333, 0.4989], ["Ga", 0.0, 0.0, 0.4989], ["Ga", 0.1667, 0.3333, 0.4989], ["Ga", 0.3333, 0.6667, 0.4989], ["Ga", 0.3333, 0.1667, 0.4989], ["Ga", 0.5, 0.5, 0.4989], ["Ga", 0.6667, 0.8333, 0.4989], ["Ga", 0.5, 0.0, 0.4989], ["Ga", 0.6667, 0.3333, 0.4989], ["Ga", 0.8333, 0.6667, 0.4989], ["Ga", 0.8333, 0.1667, 0.4989], ["N", 0.1667, 0.6667, 0.485], ["N", 0.3333, 1.0, 0.485], ["N", 0.1667, 0.1667, 0.485], ["N", 0.3333, 0.5, 0.485], ["N", 0.5, 0.8333, 0.485], ["N", 0.5, 0.3333, 0.485], ["N", 0.6667, 0.6667, 0.485], ["N", 0.8333, 1.0, 0.485], ["N", 0.6667, 0.1667, 0.485], ["N", 0.8333, 0.5, 0.485], ["N", 0.0, 0.8333, 0.485], ["N", 1.0, 0.3333, 0.485], ["Ga", 0.1667, 0.6667, 0.4423], ["Ga", 0.3333, 1.0, 0.4423], ["Ga", 0.1667, 0.1667, 0.4423], ["Ga", 0.3333, 0.5, 0.4423], ["Ga", 0.5, 0.8333, 0.4423], ["Ga", 0.5, 0.3333, 0.4423], ["Ga", 0.6667, 0.6667, 0.4423], ["Ga", 0.8333, 1.0, 0.4423], ["Ga", 0.6667, 0.1667, 0.4423], ["Ga", 0.8333, 0.5, 0.4423], ["Ga", 0.0, 0.8333, 0.4423], ["Ga", 1.0, 0.3333, 0.4423], ["N", 0.0, 0.5, 0.4283], ["N", 0.1667, 0.8333, 0.4283], ["N", 0.0, 0.0, 0.4283], ["N", 0.1667, 0.3333, 0.4283], ["N", 0.3333, 0.6667, 0.4283], ["N", 0.3333, 0.1667, 0.4283], ["N", 0.5, 0.5, 0.4283], ["N", 0.6667, 0.8333, 0.4283], ["N", 0.5, 0.0, 0.4283], ["N", 0.6667, 0.3333, 0.4283], ["N", 0.8333, 0.6667, 0.4283], ["N", 0.8333, 0.1667, 0.4283], ["Ga", 0.0, 0.5, 0.3856], ["Ga", 0.1667, 0.8333, 0.3856], ["Ga", 0.0, 0.0, 0.3856], ["Ga", 0.1667, 0.3333, 0.3856], ["Ga", 0.3333, 0.6667, 0.3856], ["Ga", 0.3333, 0.1667, 0.3856], ["Ga", 0.5, 0.5, 0.3856], ["Ga", 0.6667, 0.8333, 0.3856], ["Ga", 0.5, 0.0, 0.3856], ["Ga", 0.6667, 0.3333, 0.3856], ["Ga", 0.8333, 0.6667, 0.3856], ["Ga", 0.8333, 0.1667, 0.3856], ["N", 0.1667, 0.6667, 0.3716], ["N", 0.3333, 1.0, 0.3716], ["N", 0.1667, 0.1667, 0.3716], ["N", 0.3333, 0.5, 0.3716], ["N", 0.5, 0.8333, 0.3716], ["N", 0.5, 0.3333, 0.3716], ["N", 0.6667, 0.6667, 0.3716], ["N", 0.8333, 1.0, 0.3716], ["N", 0.6667, 0.1667, 0.3716], ["N", 0.8333, 0.5, 0.3716], ["N", 0.0, 0.8333, 0.3716], ["N", 1.0, 0.3333, 0.3716], ["H", 0.3333, 1.0, 0.3494], ["H", 0.1667, 0.1667, 0.3494], ["H", 0.3333, 0.5, 0.3494], ["H", 0.5, 0.8333, 0.3494], ["H", 0.6667, 0.6667, 0.3494], ["H", 0.6667, 0.1667, 0.3494], ["H", 0.8333, 0.5, 0.3494], ["H", 0.0, 0.8333, 0.3494], ["H", 1.0, 0.3333, 0.3494], ["Ga", 0.0028, 0.5013, 0.0006], ["Ga", 0.1726, 0.8367, 0.9991], ["Ga", 0.0066, 0.0033, 0.0019], ["Ga", 0.1709, 0.3338, 0.9987], ["Ga", 0.3353, 0.6663, 0.9983], ["Ga", 0.3346, 0.1702, 0.0008], ["Ga", 0.5059, 0.5022, 0.9994], ["Ga", 0.6688, 0.8329, 0.9986], ["Ga", 0.5, 0.9954, 0.0002], ["Ga", 0.6654, 0.3311, 0.0], ["Ga", 0.8343, 0.6679, 0.001], ["Ga", 0.8369, 0.1659, 0.0054], ["N", 0.1696, 0.6687, 0.014], ["N", 0.3364, 0.0028, 0.0136], ["N", 0.1691, 0.1706, 0.015], ["N", 0.3355, 0.4997, 0.0131], ["N", 0.5021, 0.8306, 0.0137], ["N", 0.5026, 0.333, 0.015], ["N", 0.6702, 0.6693, 0.0146], ["N", 0.837, 0.0007, 0.0147], ["N", 0.669, 0.1649, 0.0138], ["N", 0.833, 0.4982, 0.0135], ["N", 0.0055, 0.8351, 0.0144], ["N", 0.0036, 0.3343, 0.0136], ["Ga", 0.168, 0.6678, 0.0562], ["Ga", 0.3331, 0.0002, 0.0563], ["Ga", 0.1673, 0.1678, 0.057], ["Ga", 0.334, 0.5003, 0.0558], ["Ga", 0.5001, 0.832, 0.0561], ["Ga", 0.5001, 0.3337, 0.0567], ["Ga", 0.6668, 0.6669, 0.0565], ["Ga", 0.8332, 0.9984, 0.0573], ["Ga", 0.6657, 0.1664, 0.057], ["Ga", 0.8329, 0.4999, 0.0563], ["Ga", 0.0012, 0.8333, 0.0566], ["Ga", 0.0021, 0.3347, 0.057], ["N", 0.0, 0.5, 0.0706], ["N", 0.1667, 0.8333, 0.0706], ["N", 0.0, 0.0, 0.0706], ["N", 0.1667, 0.3333, 0.0706], ["N", 0.3333, 0.6667, 0.0706], ["N", 0.3333, 0.1667, 0.0706], ["N", 0.5, 0.5, 0.0706], ["N", 0.6667, 0.8333, 0.0706], ["N", 0.5, 0.0, 0.0706], ["N", 0.6667, 0.3333, 0.0706], ["N", 0.8333, 0.6667, 0.0706], ["N", 0.8333, 0.1667, 0.0706], ["Ga", 0.0, 0.5, 0.1134], ["Ga", 0.1667, 0.8333, 0.1134], ["Ga", 0.0, 0.0, 0.1134], ["Ga", 0.1667, 0.3333, 0.1134], ["Ga", 0.3333, 0.6667, 0.1134], ["Ga", 0.3333, 0.1667, 0.1134], ["Ga", 0.5, 0.5, 0.1134], ["Ga", 0.6667, 0.8333, 0.1134], ["Ga", 0.5, 0.0, 0.1134], ["Ga", 0.6667, 0.3333, 0.1134], ["Ga", 0.8333, 0.6667, 0.1134], ["Ga", 0.8333, 0.1667, 0.1134], ["N", 0.1667, 0.6667, 0.1273], ["N", 0.3333, 1.0, 0.1273], ["N", 0.1667, 0.1667, 0.1273], ["N", 0.3333, 0.5, 0.1273], ["N", 0.5, 0.8333, 0.1273], ["N", 0.5, 0.3333, 0.1273], ["N", 0.6667, 0.6667, 0.1273], ["N", 0.8333, 1.0, 0.1273], ["N", 0.6667, 0.1667, 0.1273], ["N", 0.8333, 0.5, 0.1273], ["N", 0.0, 0.8333, 0.1273], ["N", 1.0, 0.3333, 0.1273], ["Ga", 0.1667, 0.6667, 0.17], ["Ga", 0.3333, 1.0, 0.17], ["Ga", 0.1667, 0.1667, 0.17], ["Ga", 0.3333, 0.5, 0.17], ["Ga", 0.5, 0.8333, 0.17], ["Ga", 0.5, 0.3333, 0.17], ["Ga", 0.6667, 0.6667, 0.17], ["Ga", 0.8333, 1.0, 0.17], ["Ga", 0.6667, 0.1667, 0.17], ["Ga", 0.8333, 0.5, 0.17], ["Ga", 0.0, 0.8333, 0.17], ["Ga", 1.0, 0.3333, 0.17], ["N", 0.0, 0.5, 0.184], ["N", 0.1667, 0.8333, 0.184], ["N", 0.0, 0.0, 0.184], ["N", 0.1667, 0.3333, 0.184], ["N", 0.3333, 0.6667, 0.184], ["N", 0.3333, 0.1667, 0.184], ["N", 0.5, 0.5, 0.184], ["N", 0.6667, 0.8333, 0.184], ["N", 0.5, 0.0, 0.184], ["N", 0.6667, 0.3333, 0.184], ["N", 0.8333, 0.6667, 0.184], ["N", 0.8333, 0.1667, 0.184], ["Ga", 0.0, 0.5, 0.2267], ["Ga", 0.1667, 0.8333, 0.2267], ["Ga", 0.0, 0.0, 0.2267], ["Ga", 0.1667, 0.3333, 0.2267], ["Ga", 0.3333, 0.6667, 0.2267], ["Ga", 0.3333, 0.1667, 0.2267], ["Ga", 0.5, 0.5, 0.2267], ["Ga", 0.6667, 0.8333, 0.2267], ["Ga", 0.5, 0.0, 0.2267], ["Ga", 0.6667, 0.3333, 0.2267], ["Ga", 0.8333, 0.6667, 0.2267], ["Ga", 0.8333, 0.1667, 0.2267], ["N", 0.1667, 0.6667, 0.2407], ["N", 0.3333, 1.0, 0.2407], ["N", 0.1667, 0.1667, 0.2407], ["N", 0.3333, 0.5, 0.2407], ["N", 0.5, 0.8333, 0.2407], ["N", 0.5, 0.3333, 0.2407], ["N", 0.6667, 0.6667, 0.2407], ["N", 0.8333, 1.0, 0.2407], ["N", 0.6667, 0.1667, 0.2407], ["N", 0.8333, 0.5, 0.2407], ["N", 0.0, 0.8333, 0.2407], ["N", 1.0, 0.3333, 0.2407], ["H", 0.3333, 1.0, 0.2629], ["H", 0.1667, 0.1667, 0.2629], ["H", 0.3333, 0.5, 0.2629], ["H", 0.5, 0.8333, 0.2629], ["H", 0.6667, 0.6667, 0.2629], ["H", 0.6667, 0.1667, 0.2629], ["H", 0.8333, 0.5, 0.2629], ["H", 0.0, 0.8333, 0.2629], ["H", 1.0, 0.3333, 0.2629], ["Hf", 0.4849, 0.3264, 0.6786], ["O", 0.6101, 0.7032, 0.7543], ["O", 0.064, 0.9771, 0.8003], ["O", 0.5871, 0.2321, 0.7644], ["Hf", 0.4869, 0.8216, 0.6788], ["O", 0.3806, 0.1935, 0.7982], ["O", 0.487, 0.8715, 0.8482], ["O", 0.0066, 0.5059, 0.9606], ["O", 0.7051, 0.8533, 0.9602], ["O", 0.0215, 0.1395, 0.9073], ["Hf", 0.017, 0.6643, 0.9404], ["Ga", 0.1631, 0.6179, 0.7216], ["O", 0.8719, 0.6989, 0.9613], ["O", 0.2096, 0.0267, 0.8557], ["Ga", 0.6324, 0.1464, 0.9391], ["O", 0.7324, 0.9652, 0.8037], ["Ga", 0.1402, 0.1735, 0.6685], ["O", 0.198, 0.2171, 0.7512], ["Ga", 0.025, 0.0563, 0.7391], ["O", 0.5022, 0.9865, 0.9606], ["O", 0.1658, 0.822, 0.6515], ["O", 0.5286, 0.1358, 0.8439], ["O", 0.9175, 0.843, 0.9105], ["Ga", 0.4281, 0.9435, 0.7324], ["O", 0.0623, 0.1649, 0.7041], ["Ga", 0.1566, 0.1635, 0.9394], ["O", 0.9231, 0.6087, 0.9009], ["O", 0.2685, 0.5329, 0.74], ["O", 0.1753, 0.6637, 0.9148], ["O", 0.502, 0.3165, 0.9067], ["Ga", 0.3508, 0.5051, 0.6691], ["O", 0.3254, 0.7806, 0.7075], ["Ga", 0.6324, 0.6307, 0.7165], ["O", 0.471, 0.2141, 0.7132], ["Hf", 0.0505, 0.001, 0.8827], ["Ga", 0.5772, 0.2459, 0.8072], ["O", 0.5075, 0.8654, 0.7568], ["O", 0.0915, 0.4376, 0.7024], ["O", 0.0493, 0.411, 0.899], ["Ga", 0.4208, 0.6667, 0.7593], ["O", 0.2095, 0.3345, 0.8235], ["O", 0.6448, 0.4837, 0.7004], ["O", 0.8861, 0.4233, 0.7533], ["Ga", 0.8026, 0.6757, 0.8889], ["O", 0.5138, 0.4282, 0.7547], ["O", 0.046, 0.9006, 0.7434], ["Hf", 0.4806, 0.4551, 0.881], ["O", 0.2224, 0.0942, 0.9091], ["O", 0.7822, 0.5971, 0.7473], ["O", 0.978, 0.5039, 0.6521], ["Ga", 0.6919, 0.9114, 0.7646], ["O", 0.9814, 0.6728, 0.7988], ["Ga", 0.0106, 0.6781, 0.6657], ["O", 0.6828, 0.5247, 0.8631], ["O", 0.8387, 0.2017, 0.8618], ["Hf", 0.8705, 0.9118, 0.8233], ["O", 0.3832, 0.2841, 0.8559], ["Hf", 0.3904, 0.2165, 0.754], ["Hf", 0.5565, 0.7665, 0.8758], ["Ga", 0.0099, 0.5385, 0.7797], ["O", 0.7383, 0.9176, 0.8583], ["O", 0.6336, 0.6627, 0.8986], ["O", 0.2671, 0.8743, 0.8137], ["O", 0.8527, 0.0207, 0.7473], ["Hf", 0.2139, 0.4984, 0.9308], ["O", 0.1468, 0.6884, 0.7577], ["Ga", 0.8555, 0.8552, 0.9467], ["O", 0.9074, 0.7913, 0.8543], ["O", 0.7526, 0.7138, 0.8055], ["O", 0.6729, 0.4457, 0.8047], ["O", 0.0175, 0.0124, 0.9617], ["Ga", 0.9147, 0.2224, 0.9], ["O", 0.3196, 0.994, 0.7529], ["Ga", 0.1919, 0.3503, 0.7236], ["O", 0.3013, 0.1753, 0.6542], ["Hf", 0.3946, 0.1265, 0.8809], ["O", 0.5706, 0.0065, 0.7039], ["O", 0.7413, 0.2226, 0.8106], ["O", 0.4865, 0.4813, 0.6499], ["Hf", 0.3595, 0.8642, 0.9265], ["O", 0.1857, 0.8326, 0.9581], ["O", 0.0141, 0.0812, 0.8463], ["Ga", 0.9009, 0.3376, 0.8313], ["O", 0.5377, 0.501, 0.9612], ["Ga", 0.9283, 0.7357, 0.7265], ["O", 0.1985, 0.6394, 0.8542], ["O", 0.0547, 0.4442, 0.8073], ["Ga", 0.833, 0.8417, 0.667], ["O", 0.0116, 0.6545, 0.7051], ["O", 0.2941, 0.9011, 0.886], ["O", 0.4728, 0.7976, 0.9092], ["Ga", 0.4958, 0.3362, 0.9459], ["O", 0.828, 0.199, 0.6549], ["O", 0.8581, 0.6971, 0.6512], ["Hf", 0.7107, 0.3804, 0.7352], ["O", 0.5006, 0.0739, 0.9106], ["O", 0.3376, 0.4582, 0.9088], ["Ga", 0.6498, 0.1492, 0.6742], ["Ga", 0.3027, 0.8355, 0.8496], ["O", 0.3473, 0.6582, 0.6517], ["O", 0.9906, 0.0043, 0.6521], ["Ga", 0.6517, 0.5726, 0.7777], ["Hf", 0.6667, 0.0492, 0.838], ["O", 0.8125, 0.7849, 0.7048], ["O", 0.8041, 0.1808, 0.9319], ["O", 0.63, 0.2918, 0.9604], ["O", 0.7677, 0.3021, 0.6998], ["O", 0.1566, 0.3254, 0.9577], ["Hf", 0.2623, 0.5277, 0.8274], ["O", 0.1716, 0.3436, 0.6512], ["O", 0.4327, 0.5832, 0.8551], ["O", 0.5025, 0.662, 0.6969], ["O", 0.6747, 0.8411, 0.6535], ["O", 0.5262, 0.9864, 0.6505], ["Ga", 0.0473, 0.5621, 0.8806], ["Hf", 0.8214, 0.5939, 0.8302], ["Hf", 0.1497, 0.8611, 0.7821], ["O", 0.3313, 0.3724, 0.6969], ["O", 0.322, 0.6584, 0.9588], ["O", 0.3239, 0.1992, 0.9614], ["Hf", 0.22, 0.1642, 0.8252], ["Ga", 0.9347, 0.3593, 0.6793], ["O", 0.6008, 0.272, 0.652], ["O", 0.9102, 0.4898, 0.8498], ["O", 0.3835, 0.6329, 0.7969]]}, "definitions": "The barrier for holes is the channel's valence edge less the insulator's, and that for electrons is the insulator's conduction edge less the channel's. By our own rule, the glass's valence edge passes over one filled level for every 20 anions, which in oxides usually puts it 0.2 to 0.7 eV under the highest, and with nitrogen can put it further. Its conduction edge passes over up to as many empty levels that are spread over fewer than ten atoms.", "run_times": ["r²SCAN and HSE06 on the channel's crystal (4 atoms): 11 s on 16 vCPUs (Intel Xeon).", "melt, quench and vibrations of the glass with PET-MAD, 6 runs (108 atoms): 5,828 to 6,264 s each on 4 vCPUs (AMD EPYC).", "r²SCAN relaxation of the glass in the DFT code, 6 runs (108 atoms): 236 to 1,474 s each on 16 vCPUs (AMD EPYC, Intel Xeon).", "levels of the glass in the DFT code, once with HSE06 and twice with dielectric-dependent PBE0, 6 runs (108 atoms): 441 to 980 s each on 16 vCPUs (AMD EPYC, Intel Xeon).", "melt and quench of the insulator on the channel with PET-MAD, 10 runs (293 atoms): 971 to 2,574 s each on 16 vCPUs (AMD EPYC, Intel Xeon).", "r²SCAN relaxation of the stack in the DFT code, 10 runs (383 atoms): 378 to 1,233 s each on 16 vCPUs (AMD EPYC, Intel Xeon)."]}